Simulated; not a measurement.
{"formula": "Ta2Fe", "space_group": "I4/mmm", "property": "magnetocrystalline anisotropy and orbital moments", "method": {"name": "r²SCAN with spin–orbit coupling, in the projected form, by second variation, summed by tetrahedra", "program": "dft", "known_error": "On 20 ferromagnetic metals in our tests, given their measured structures and orders, it had the measured easy direction for 16 and the anisotropy constant within a factor of two for 10, but another order can reverse its sign. r²SCAN has no unique form for spins that can tilt. On 60 random magnets with small cells, in the DFT code but with smearing, older PAW data and coarser k-meshes, the spin–orbit part in its multicollinear form, which we trust less, differed from the projected form's by a median of 21%, and had the other sign for 6. In the projected form, second variation came within 10% of self-consistent runs for 56 of the 58 of those that had both."}, "notes": ["The anisotropy is for 0 K, and includes the dipolar energy. We haven't tested the orbital moments against measurements.", "The remaining notes are on the crystal's structure and ground state.", "r²SCAN puts the magnetic metals Cr, Fe and Co too low in energy beside many of their compounds, so one that has been made can seem unstable, most of all where that element is among its competing phases.", "r²SCAN can give a metal moments that are too large, or that the real one lacks, and can choose the wrong order."], "caution": "Some of these results are doubtful; see the notes after them.", "values": {"anisotropy_constant_MJ_per_m3": 0.25, "anisotropy_energy_meV_per_magnetic_atom": 0.074, "easy_axis": "c", "direction_is_clear_of_the_k_point_error": true, "spin_magnetisation_T": 0.2, "orbital_moments_μB": {"spins along c": {"Ta": -0.045, "Fe": 0.064}, "spins along a": {"Ta": -0.038, "Fe": 0.077}}}, "structure": {"cell": {"a": 3.098, "c": 9.851}, "sites": [["Ta", "4e", 0, 0, 0.3446], ["Fe", "2a", 0, 0, 0]], "relaxed_in": "r²SCAN", "starting_structure": "a calculated one from the Alexandria database"}, "ground_state": {"method": "r²SCAN", "program": "dft", "energy_above_hull_meV_per_atom": 24, "magnetic_order": "ferromagnetic"}, "notes_on_the_results": {"notes": ["Spin–orbit coupling is added to the collinear state by second variation. In r²SCAN the spin moments within atomic spheres are Ta −0.26, Fe 1.80 μB.", "The easy axis is c. Spins at right angles to it, along a, cost 0.074 meV per magnetic atom more, so K = 0.251 MJ/m³, to within about 0.121 from the k-points and how they are summed.", "In meV per magnetic atom, the energy along a less that along c is made of +0.0175 from spin–orbit coupling in second variation with smearing, +0.0714 from removing the smearing and −0.0150 from the dipolar fields between the atoms (without a sample's shape). Half the change in each element's spin–orbit energy is Ta −0.2564, Fe −0.1735. That splits what two elements cause together equally between them, and would add up to the first part if second order were exact. Here the shares add up to −0.4299, which is far from it, so they are at best a rough guide to which element causes the anisotropy.", "Orbital moments are means over a site's atoms, projected on orthogonalised (Löwdin) atomic orbitals, in second variation, and positive where parallel to the atom's spin.", "The anisotropy field 2|K|/M would be 3.22 T and the hardness 2.87, but no field, magnetic hardness or energy product is given as a value where μ₀M is under 0.2 T.", "The elements' parts add up to far more than the first part, as second order isn't enough, so second variation may be far off a self-consistent result.", "The dipolar part is summed over the spin density of the run without spin–orbit coupling. It leaves out each atom's field on itself, taking an atom to be all the points that lie nearest to it. With touching spheres as the atoms, it would be −0.014 meV per magnetic atom, in place of −0.015.", "In its projected form, r²SCAN sees the spin density only along the direction that is being tested, so a tilt of the spins away from that direction has no exchange field.", "By the DFT code's own check, second variation's spin–orbit part may be off even in sign, through terms of higher order in the coupling or too coarse a k-mesh.", "The finest k-mesh has 23,328 points. The directions' energies are summed on it by tetrahedra, which have no smearing but converge more slowly with the k-mesh. The density, the spin and orbital moments and the elements' shares have a Gaussian smearing of 0.1 eV. The PAW data and the cutoff, of 561 eV, are the defaults of the DFT code."]}, "run_times": {"this_property": ["r²SCAN single point (3 atoms, 864 k-points, spin-polarised): 16 s on 4 vCPUs (Intel Xeon).", "NumPy and SciPy, dipolar sum over the spin density: 2 s on 4 vCPUs (Intel Xeon).", "r²SCAN single point with force-theorem magnetic anisotropy, continued from the converged state, 2 runs (3 atoms, 864 k-points, spin-polarised): 1.9 min (6,912-point k-mesh for the non-self-consistent bands) and 4.0 min (23,328-point k-mesh for the non-self-consistent bands) on 4 vCPUs (Intel Xeon).", "Together these used 25 vCPU-minutes."]}}